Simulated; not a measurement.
{"formula": "Au2Sn2Sb", "space_group": "Cc", "property": "electric field gradients and quadrupole couplings", "method": {"name": "r²SCAN+rVV10", "program": "dft", "known_error": "These runs use's own PAW data, which differ from the ground state's."}, "notes": ["The gradients are for atoms at rest. Vzz is the tensor's principal value of largest size. A coupling is the size of eQVzz/h, for the isotope's tabulated quadrupole moment Q (Stone, IAEA, INDC(NDS)-0833, 2021). A site's number counts its element's sites in the structure's order.", "Spin–orbit coupling is left out, which can move the gradients at and beside Au, Sn and Sb. In our tests it moved some heavy elements' by next to nothing, and Bi's in Bi₂Se₃ by over half."], "caution": "Some of these results are doubtful; see the notes after them.", "values": {"sites": {"Au1": {"Vzz_1e21_V_per_m2": 3.61, "asymmetry": 0.83, "Vzz_axis": "at 72° to its shortest bond (to Sn)", "isotope": "197Au", "quadrupole_coupling_size_MHz": 47.7, "highest_NQR_line_MHz": 26.4}, "Au2": {"Vzz_1e21_V_per_m2": -7.41, "asymmetry": 0.45, "Vzz_axis": "at 58° to its shortest bond (to Sn)", "isotope": "197Au", "quadrupole_coupling_size_MHz": 98.0, "highest_NQR_line_MHz": 50.6}, "Sn1": {"Vzz_1e21_V_per_m2": 15.9, "asymmetry": 0.58}, "Sn2": {"Vzz_1e21_V_per_m2": 14.8, "asymmetry": 0.42}, "Sb": {"Vzz_1e21_V_per_m2": -8.82, "asymmetry": 0.75, "isotope": "121Sb", "quadrupole_coupling_size_MHz": 116, "highest_NQR_line_MHz": 31.9}}}, "structure": {"cell": {"a": 11.238, "b": 7.472, "c": 6.881, "beta": 121.25}, "sites": [["Au", "4a", 0, 0.2417, 0], ["Au", "4a", 0.1757, 0.2542, 0.7851], ["Sn", "4a", 0.0796, 0.4255, 0.3864], ["Sn", "4a", 0.4174, 0.4241, 0.0745], ["Sb", "4a", 0.2623, 0.0688, 0.2065]], "relaxed_in": "r²SCAN+rVV10", "starting_structure": "a calculated one from the Alexandria database"}, "ground_state": {"method": "r²SCAN+rVV10", "program": "dft", "energy_above_hull_meV_per_atom": 94, "magnetic_order": "none"}, "notes_on_the_results": {"notes": ["By Löwdin's projections in the DFT code, Au1's d orbitals hold 9.58 electrons, and dxy + dx²−y² − (dxz + dyz)/2 − dz² is −0.04, with z along the axis of Vzz; Au2's d orbitals hold 9.58 electrons, and dxy + dx²−y² − (dxz + dyz)/2 − dz² is +0.03, with z along the axis of Vzz. These counts move charge from anions to cations, so they compare only between sites with like neighbours, and to about 0.03 electron. A positive imbalance makes Vzz more positive, but uneven p orbitals, which aren't counted, often outweigh it.", "The gradient at Au1 and Au2 is less sure than the known error says. Those of linear gold(I) were 11 to 38% too small, and those of square-planar gold(III) up to 1.9 mm/s off, most of all where the measured one is near zero.", "At Sn1, Sn2 and Sb, a coarser mesh of k-points may change the gradient by up to a quarter, or by 0.04 × 10²¹ V/m² where it is small.", "Where the asymmetry is near 1, Vzz's sign and axis say little."]}, "run_times": {"this_property": ["r²SCAN+rVV10 single point with electric field gradients (10 atoms, 1,584 k-points): 72 s on 16 vCPUs (Intel Xeon).", "r²SCAN+rVV10 single point with electric field gradients on a coarser k-mesh as a check (10 atoms, 825 k-points): 90 s on 16 vCPUs (Intel Xeon).", "r²SCAN+rVV10 single point (10 atoms, 392 k-points): 53 s on 16 vCPUs (Intel Xeon).", "Together these used 57 vCPU-minutes."]}}